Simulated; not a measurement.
{"subject": "Segregation of N as an interstitial to the coincidence interface of C54 TiSi2(001) with Ti-terminated TiN(111)", "series": ["Guests as interstitials at the coincidence interface of C54 TiSi2(001) with Ti-terminated TiN(111), in which the guest changes", "N as an interstitial at the interfaces of TiSi2 (C54), in which the other material or the faces that meet changes"], "method": "Plane-wave PAW r²SCAN, at a cutoff of 510 eV, with no spin–orbit coupling, zero-point energy or entropy. The periodic cell has 259 sites and one guest for every 1.38 nm² of the interface, 12.6 Å from its images. Its size is fixed, and its second interface, whose atoms are held, is 13.0 Å away across the TiSi2. The learned potential PET-MAD proposed forms at the interface from 66 starts. r²SCAN relaxed 6 of those forms, mostly the likeliest to be lowest. The perfect crystal, in a cell of 96 sites, was searched likewise. Throughout, the perfect crystal included, the guest is an added atom. It may prefer another sort of site, which isn't compared here. A guest beside a vacancy wasn't tried, and a large one may lie lower there. Nor was it tried on the sites of the TiN or inside that, where it may lie lower. Relaxations ran to 0.015 eV/Å, looser than the program's default, on 4 k-points with a Gaussian smearing of 0.25 eV. Each energy is a single point on 19 k-points, at a smearing of 0.15 eV, with a search for lower electronic states, extrapolated to no smearing. In those the program solves a few k-points and interpolates to the rest, which isn't its default, and the search's trials take a coarser mesh. The other cells' meshes are about as dense. The other methods are such single points on r²SCAN's lowest structures, scaled to their own volume of TiSi2: PBEsol (480 eV, lengths × 0.996) and RPBE (480 eV, lengths × 1.0114). Neighbours are an element's atoms up to 1.25 times as far as its nearest. A Bader charge is left out where the program warned that the basins are ill-defined. A segregation energy is a form's energy less that of the guest's lowest form in the perfect crystal, so a negative one means that the interface binds it. Whether the guest would dissolve or precipitate isn't tested.", "known_errors": "In our tests on 6 cases at interfaces, twice the area moved the lowest segregation energy by 0.04 eV on average (8% of the mean size, and at most 0.11 eV), and the change in the work of separation by 0.07 eV on average (8% of the mean size, and at most 0.18 eV). Harder searches on other potentials found a form over 0.05 eV lower, in the bulk or at the interface, in none of 20 random cases, and on the faces in 4 of 20. None of those tests had a compound wire or SiO2. An added guest in a conducting compound has many forms. ", "lab_check": "Too few measurements could be compared to pass or fail our segregation energies at interfaces. Against the only one, a loosely measured enthalpy at Al's interface with Al₂O₃, r²SCAN bound the guest too weakly, by 57% of the measured size.", "clean_interface": {"method": "r²SCAN", "surface_cells_of_wire_and_partner": [7, 19], "angle_between_their_shortest_lattice_vectors_deg": 4.2, "wire_strain_percent": 0, "partner_principal_strains_percent": [-3.1, -3.6], "wire_thickness_A": 13.0, "partner_thickness_A": 9.7, "wire_atoms_in_a_full_layer": 21, "wire_atoms_added_at_the_interface": 0, "wires_outer_layers": [{"atoms": 21, "spacing_from_the_partners_first_layer_A": 2.31}], "pairs_across_the_interface": {"Si-N": {"shortest_A": 3.43}, "Si-Ti": {"shortest_A": 2.47, "within_3.25_A": {"pairs_per_nm2": 26.2, "mean_A": 2.76}}, "Ti-N": {"shortest_A": 3.65}, "Ti-Ti": {"shortest_A": 2.58, "within_3.84_A": {"pairs_per_nm2": 21.8, "mean_A": 3.21}}}, "work_of_separation_J_m2": 3.96, "work_of_parting_one_layer_within_the_wire_J_m2": 2.94, "doubts": ["Some of these results are doubtful; see the notes after them."], "found_by": "learned potentials' searches over translations and the number of the wire's formula units, with the lowest forms relaxed in r²SCAN. The orientation and termination were chosen, and the interface was kept sharp.", "notes_on_the_results": {"doubts": ["It has an electronic state 0.27 eV a cell below the one in which it was relaxed."]}}, "doubts": ["Some of these results are doubtful; see the notes after them."], "in_the_perfect_crystal": [{"form": "interstitial", "r²SCAN": {"nearest_site_of_the_clean_cell_A": 1.45, "guest_to_neighbours_A": {"Si": [1.74, 1.74], "Ti": [1.88, 2.3, 2.3]}, "guest_Voronoi_volume_A3": 9.1, "largest_move_of_the_host_A": 0.33, "guest_Bader_charge_e": -2.22}}, {"form": "interstitial", "r²SCAN": {"nearest_site_of_the_clean_cell_A": 1.62, "guest_to_neighbours_A": {"Si": [1.81, 1.84, 1.91], "Ti": [1.89, 2.32]}, "guest_Voronoi_volume_A3": 8.6, "largest_move_of_the_host_A": 0.32, "guest_Bader_charge_e": -2.31, "above_the_lowest_eV": 0.63}}], "at_the_interface": [{"form": "interstitial, on the plane", "such_places_per_nm2": 0.73, "r²SCAN": {"nearest_site_of_the_clean_cell_A": 1.76, "guest_to_neighbours_A": {"Si": [1.85], "Ti": [1.93, 2.02, 2.06, 2.09]}, "guest_Voronoi_volume_A3": 9.4, "largest_move_of_the_host_A": 0.34, "guest_Bader_charge_e": -1.96, "segregation_energy_eV": -2.36}}, {"form": "interstitial, on the plane", "such_places_per_nm2": 0.73, "r²SCAN": {"nearest_site_of_the_clean_cell_A": 1.78, "guest_to_neighbours_A": {"Si": [1.83], "Ti": [1.93, 2.0, 2.08, 2.13], "N": [2.51]}, "guest_Voronoi_volume_A3": 9.2, "largest_move_of_the_host_A": 0.34, "guest_Bader_charge_e": -1.95, "segregation_energy_eV": -2.13}}, {"form": "interstitial, on the plane", "such_places_per_nm2": 0.73, "r²SCAN": {"nearest_site_of_the_clean_cell_A": 1.7, "guest_to_neighbours_A": {"Si": [1.86], "Ti": [1.91, 1.99, 2.04, 2.14]}, "guest_Voronoi_volume_A3": 9.3, "largest_move_of_the_host_A": 0.53, "guest_Bader_charge_e": -1.95, "segregation_energy_eV": -2.07}}, {"form": "interstitial, on the plane", "such_places_per_nm2": 0.73, "r²SCAN": {"nearest_site_of_the_clean_cell_A": 1.45, "guest_to_neighbours_A": {"Si": [1.83], "Ti": [1.99, 1.99, 2.04, 2.1]}, "guest_Voronoi_volume_A3": 9.2, "largest_move_of_the_host_A": 0.47, "guest_Bader_charge_e": -1.98, "segregation_energy_eV": -2.03}}, {"form": "interstitial, on the plane", "such_places_per_nm2": 0.73, "r²SCAN": {"nearest_site_of_the_clean_cell_A": 1.72, "guest_to_neighbours_A": {"Si": [1.83], "Ti": [1.96, 2.04, 2.06, 2.16]}, "guest_Voronoi_volume_A3": 9.5, "largest_move_of_the_host_A": 0.64, "segregation_energy_eV": -1.96}}, {"form": "interstitial, on the plane", "such_places_per_nm2": 0.73, "r²SCAN": {"nearest_site_of_the_clean_cell_A": 1.8, "guest_to_neighbours_A": {"Si": [1.85], "Ti": [1.95, 2.08, 2.1, 2.1]}, "guest_Voronoi_volume_A3": 9.9, "largest_move_of_the_host_A": 0.74, "guest_Bader_charge_e": -1.96, "segregation_energy_eV": -1.96}}], "lowest_form": {"segregation_energy_eV": {"r²SCAN": -2.36, "PBEsol": -2.41, "RPBE": -2.25}, "agreement": "The methods agree on the sign. In r²SCAN, PBEsol and RPBE the interface binds the guest. They span 0.16 eV, or 7% of the largest."}, "cohesion": {"method": "The cell is parted between its two materials by 13 Å of vacuum, with a dipole correction, and relaxed. The change in the work of separation is the guest's energy on the faces less that in its lowest form at the interface (Rice and Wang's measure), so a positive one strengthens it and a negative one embrittles it. This is ideal brittle parting, with no plasticity, and it matters only as far as the guest gathers there. r²SCAN relaxed 7 of the potential's forms on the faces. The two materials stay joined at the cell's second interface.", "lab_check": "This sort missed its lab check, of the sign of a guest's effect on adhesion. With the guest in the lowest form that counted on either face, r²SCAN (in some cases r²SCAN+rVV10) had the right sign in 12 of 13 cases where it lowers a measured adhesion, and in 6 of 11 where it raises one (3 of 11 before we found values on oxides' faces unsound, and stopped counting them). With the guest kept on the wire's face those were 9 of 13 and 9 of 11. Most of the measurements are loose, and a bare face can be far more reactive than a real one.", "doubts": ["Some of these results are doubtful; see the notes after them."], "with_the_guest_on_the_face_of_the_wire": {"form": "added, 0.8 Å beyond the outermost plane of the face of TiSi2", "r²SCAN": {"guest_to_neighbours_A": {"Si": [1.76, 1.76], "Ti": [2.35, 2.35]}, "largest_move_of_the_host_A": 0.35, "guest_Bader_charge_e": -2.19, "change_in_work_function_eV": 0.11, "segregation_energy_eV": -2.46}, "change_in_work_of_separation_eV_per_guest": {"r²SCAN": -0.09, "PBEsol": 0.06, "RPBE": -0.13}, "at_this_coverage": {"r²SCAN": {"J_m2": -0.01, "percent_of_the_clean_work": -0.3}}, "agreement": "The methods disagree on the sign. In r²SCAN and RPBE it lowers the work of this parting, which isn't the easiest. In PBEsol it raises the work of this parting, which isn't the easiest. They span 0.19 eV, or 146% of the largest."}, "with_the_guest_on_the_face_of_the_other_material": {"form": "added, 1.1 Å beyond the outermost plane of the face of TiN", "r²SCAN": {"guest_to_neighbours_A": {"Ti": [1.92, 1.92, 1.93]}, "largest_move_of_the_host_A": 0.12, "guest_Bader_charge_e": -1.51, "change_in_work_function_eV": 0.05, "segregation_energy_eV": -3.08}, "change_in_work_of_separation_eV_per_guest": {"r²SCAN": -0.72, "PBEsol": -0.69, "RPBE": -0.89}, "at_this_coverage": {"r²SCAN": {"J_m2": -0.08, "percent_of_the_clean_work": -2.1}}, "agreement": "The methods agree on the sign. In r²SCAN, PBEsol and RPBE it lowers the work of separation of the interface. They span 0.20 eV, or 22% of the largest."}, "notes_on_the_results": {"doubts": ["In r²SCAN, PBEsol and RPBE, on the faces, the cell without the guest is magnetic, and the guest can change its moments.", "The clean TiSi2 parts more easily within itself, so this isn't where the joint would break, and its own atoms may also gain by staying on the other face."]}}, "structure": {"about": "The lowest form at the interface, relaxed in r²SCAN, in Å, from the guest outwards. The interface is normal to z.", "cell": [[11.873, 4.132, 0.0], [2.315, 12.397, 0.0], [-0.488, -0.307, 22.745]], "atoms": "N 0.00 0.00 0.00; Si -1.08 -0.75 -1.30; Ti 1.26 0.71 -1.28; Ti -1.47 -0.74 1.17; Ti 0.17 1.65 1.21; Ti 1.46 -0.92 1.18; Si 1.34 -2.35 -1.02; N -1.31 0.93 2.42; Si -1.25 2.48 -0.87; N -0.04 -1.66 2.40; N 1.57 0.72 2.41; Ti -2.71 1.90 1.28; Ti 0.20 -1.38 -3.30; Ti -0.12 -3.34 1.29; Ti 3.10 1.37 1.19; Si 3.45 -0.53 -0.98; Ti 0.07 -0.02 3.63; Si 0.11 1.42 -3.36; Ti -3.39 0.71 -1.18; Ti -1.12 -3.38 -1.16; Si 1.31 3.34 -1.16; Si -2.19 0.09 -3.31; Si -3.47 -1.93 -0.96; N -2.93 -1.48 2.45; N 0.33 3.34 2.40; N 2.85 -1.89 2.38; Si 2.58 0.05 -3.30; Ti -4.30 -0.54 1.27; Si 3.76 2.26 -1.08; Ti -3.05 -3.16 1.22; Ti -1.09 4.24 1.34; Ti -2.81 0.21 3.64; Ti 2.68 -3.56 1.22; Ti -1.55 -2.40 3.65; Ti -1.18 2.61 3.66; Ti 1.68 2.39 3.62; Ti 1.80 4.14 1.17; Ti 1.36 -2.62 3.64; Ti 2.96 -0.23 3.63; Ti 4.42 -1.20 1.25; Si -2.27 -2.71 -3.25; Ti -2.23 2.80 -3.24; Si -3.57 3.30 -0.96; Si 2.54 -2.74 -3.27; N -4.21 1.15 2.41; N -1.65 -4.05 2.44; Ti 2.54 2.78 -3.31; N 3.17 3.09 2.38; N -2.60 3.56 2.44; N 1.23 -4.30 2.43; N 4.45 0.49 2.43; N -1.42 -0.73 4.92; Si 1.61 -4.84 -0.99; N 0.20 1.66 4.92; N 1.45 -0.95 4.91; Si 0.23 -4.11 -3.19; Ti -0.93 5.06 -1.14; Ti 3.85 -3.43 -1.22; Si 0.20 4.18 -3.25; Si 0.18 0.04 -5.42; Ti -4.59 -1.34 -3.21; Si -4.59 1.39 -3.35; Si -3.43 -4.70 -0.93; N -2.70 1.88 4.91; N -0.16 -3.33 4.92; N 3.06 1.45 4.92; Si 4.85 1.39 -3.20; Ti 4.90 -1.35 -3.16; Ti -2.22 -1.35 -5.39; Si -2.27 1.42 -5.43; Si 0.13 -2.77 -5.39; Ti -1.84 -5.69 1.24; Ti 0.14 2.82 -5.43; Si 2.49 1.39 -5.42; Ti 4.67 3.78 1.21; Ti 2.54 -1.36 -5.41; Ti -4.08 2.82 3.62; Ti -4.43 -2.17 3.69; Ti 0.43 4.99 3.66; Ti -0.27 -5.01 3.65; Ti 4.22 -2.84 3.62; Ti 4.56 2.17 3.67; Ti 3.80 4.88 -1.19; Ti -1.30 0.94 6.18; N -5.81 -1.22 2.46; N -4.53 -3.84 2.46; Ti -0.04 -1.66 6.22; Ti 1.58 0.72 6.20; Si 1.62 6.19 -0.96; N 1.89 5.74 2.43; N -4.31 -0.51 4.93; N -3.03 -3.12 4.94; N -1.07 4.28 4.93; N 1.81 4.05 4.93; N 2.72 -3.57 4.90; N 4.33 -1.17 4.91; Ti -2.16 -5.47 -3.14; Ti -5.91 -2.88 1.38; Ti -3.16 -4.78 3.66; Ti 3.30 4.76 3.62; Si 2.50 5.49 -3.24; Si -4.54 -4.08 -3.19; Ti -5.82 -3.53 -1.12; Si -4.54 4.15 -3.32; Ti -2.91 -1.46 6.21; Ti 2.83 -1.88 6.17; Ti 0.30 3.33 6.20; Si -2.15 -4.10 -5.34; Si -4.58 0.01 -5.40; Si 6.11 3.47 -0.95; Si -2.20 4.20 -5.40; Si 4.95 4.17 -3.30; Si 2.60 -4.08 -5.45; Si 2.54 4.18 -5.40; Ti -4.63 -5.50 1.22; Si 4.96 0.02 -5.36; Ti 3.38 6.42 1.23; N 0.09 0.02 7.45; Ti -4.20 1.14 6.17; Ti -2.57 3.55 6.17; Si -4.64 -2.76 -5.34; Ti -1.65 -4.05 6.23; Ti 1.22 -4.28 6.19; Ti 4.44 0.51 6.19; Ti -1.05 0.73 -7.53; N -3.28 -6.46 2.46; Ti 3.19 3.12 6.23; Si 1.30 -0.69 -7.52; Ti -4.61 2.79 -5.45; N 4.80 5.49 2.37; Ti 0.19 -5.48 -5.37; Si 0.08 5.55 -5.36; N -1.77 -5.72 4.94; Si 4.89 -2.73 -5.40; Ti 4.89 2.75 -5.39; N 4.68 3.83 4.93; Si -1.01 -2.03 -7.50; N -2.80 0.20 7.38; Si 1.36 2.09 -7.52; N -1.19 2.62 7.41; N 1.69 2.38 7.42; N 1.38 -2.64 7.40; N 2.93 -0.23 7.42; N -1.53 -2.38 7.47; N -5.92 -2.90 4.94; Si -3.44 -0.67 -7.51; Ti 1.33 -3.43 -7.55; Si -1.11 3.46 -7.57; Ti 3.71 0.67 -7.52; Ti -6.04 -4.57 3.66; Ti 6.17 4.56 3.63; Si -5.74 -6.23 -0.98; Si -3.38 2.12 -7.57; Ti -4.53 -3.84 6.22; Ti -5.82 -1.24 6.23; Ti 1.92 5.72 6.20; Si 3.76 -2.06 -7.57; N -4.64 -5.50 4.93; Ti -1.40 -0.68 8.63; N 3.42 6.44 4.91; Ti 0.18 1.74 8.65; Si 6.11 6.22 -1.39; Ti 1.47 -1.03 8.66; Si -4.61 -6.88 -3.21; N -4.08 2.82 7.38; Ti -3.41 -3.44 -7.47; N -4.41 -2.17 7.44; Ti -4.58 -5.48 -5.37; N -0.27 -4.99 7.41; Ti 6.32 6.23 1.10; N 4.23 -2.83 7.37; N 0.41 5.00 7.44; Si -1.08 -4.86 -7.48; N 4.56 2.18 7.46; Si 3.67 3.44 -7.50; Ti 1.30 4.83 -7.52; N -6.12 -6.24 2.45; Ti -2.70 1.86 8.47; Ti 4.87 6.93 -3.35; Si 4.85 5.51 -5.41; Ti -0.10 -3.32 8.61; Ti 3.05 1.40 8.63; Ti -4.78 -7.18 3.66; N -3.14 -4.78 7.46; Ti 4.91 7.16 3.61; N 3.30 4.76 7.48; Ti -3.26 -6.45 6.22; Ti 4.80 5.50 6.21; Ti 4.35 -1.14 8.46; Ti -4.31 -0.48 8.57; Si -5.76 -2.07 -7.49; Ti 1.74 4.04 8.62; Ti -1.16 4.31 8.59; Si -1.12 -0.70 -9.62; Ti 2.81 -3.60 8.58; Ti 1.31 0.69 -9.62; Ti -3.06 -3.12 8.73; Si 1.34 -2.02 -9.68; Si -1.01 2.09 -9.71; Ti -6.27 -7.85 1.21; N 6.29 6.23 4.91; Ti -1.04 -3.46 -9.58; Si -3.36 -6.18 -7.53; Ti -3.43 0.69 -9.70; Si 1.29 3.42 -9.67; Si 3.62 -0.69 -9.70; Si -3.44 -2.05 -9.58; N 6.41 7.89 2.38; Si 3.72 6.25 -7.51; Ti -1.73 -5.72 8.61; Si 3.74 2.08 -9.60; N -6.01 -4.57 7.40; Ti 4.73 3.84 8.73; Si -5.83 -4.85 -7.52; N 6.18 4.58 7.43; Ti -6.14 -6.23 6.17; Ti 6.08 4.84 -7.51; Ti -5.91 -2.92 8.59; Si -3.50 3.44 -9.72; Si 1.29 -4.82 -9.70; Ti -1.06 4.83 -9.77; Si -0.44 0.89 10.94; Ti 3.68 -3.43 -9.78; Si 2.01 -0.13 10.93; Si -2.80 -0.28 10.79; Ti -0.48 -1.75 11.02; N -6.28 -7.91 4.90; Ti 3.38 6.44 8.57; Ti -4.66 -5.56 8.64; Si -3.49 -4.79 -9.61; Si 1.73 -3.00 10.79; N -4.80 -7.17 7.38; Ti 3.65 4.85 -9.60; Si -0.10 3.67 10.78; N 4.91 7.16 7.40; Ti 2.14 2.51 11.04; Si 1.32 6.21 -9.68; Ti -2.72 2.56 10.96; Si 4.42 0.95 10.79; Si -0.56 -4.50 10.83; Ti -5.81 -3.44 -9.68; Si 6.06 3.43 -9.59; Ti 6.42 7.89 6.17; Ti 4.31 -1.82 10.96; Si -2.80 -3.13 11.20; Si -5.09 0.95 10.80; Ti -5.77 -7.56 -7.56; Si 2.10 5.31 10.82; Ti -5.14 -1.69 11.03; Si 6.00 7.59 -7.58; Ti 6.32 6.28 8.63; Si 4.43 3.89 11.18; Si -5.11 -4.32 10.80; Ti -2.85 -5.85 11.04; Si -5.76 -6.17 -9.71; Si 6.10 6.18 -9.66; Ti -6.28 -7.91 8.61; Ti 4.45 6.56 11.00; Si -5.15 -7.15 10.81; Si 6.73 7.89 10.77"}, "notes_on_the_results": {"doubts": ["In r²SCAN, at the interface, the final single point has forces of up to 0.46 eV/Å, so the form may lie somewhat lower.", "In r²SCAN, PBEsol and RPBE, at the interface, the cell without the guest is magnetic, which may be an artefact."]}, "run_times": ["relaxations with the learned potential PET-MAD, which propose the guest's sites, 3 runs (96 to 259 atoms): 178 to 661 s each on 16 vCPUs (AMD EPYC, Intel Xeon).", "r²SCAN relaxation, 11 runs (96 to 97 atoms): 71 to 262 s each on 8 vCPUs (AMD EPYC).", "r²SCAN single point, with a search for lower electronic states, in the DFT code, 3 runs (96 to 97 atoms): 318 to 489 s each on 8 vCPUs (AMD EPYC).", "PBEsol stresses of the perfect crystal, for its lattice, in the DFT code (6 atoms): 76 s on 16 vCPUs (AMD EPYC).", "PBEsol single point, with a search for lower electronic states, in the DFT code, 2 runs (96 to 97 atoms): 182 to 287 s each on 8 vCPUs (AMD EPYC).", "RPBE stresses of the perfect crystal, for its lattice, in the DFT code (6 atoms): 59 s on 16 vCPUs (AMD EPYC).", "RPBE single point, with a search for lower electronic states, in the DFT code, 2 runs (96 to 97 atoms): 148 to 249 s each on 8 vCPUs (AMD EPYC).", "r²SCAN relaxation, 15 runs (259 to 260 atoms): 17 to 162 s each on one H200.", "r²SCAN relaxation, 6 runs (260 atoms): 592 to 694 s each on 16 vCPUs (AMD EPYC, Intel Xeon).", "r²SCAN single point, with a search for lower electronic states, in the DFT code, 10 runs (259 to 260 atoms): 97 to 158 s each on one H200.", "PBEsol single point, with a search for lower electronic states, in the DFT code, 5 runs (259 to 260 atoms): 117 to 216 s each on one H200.", "RPBE single point, with a search for lower electronic states, in the DFT code, 5 runs (259 to 260 atoms): 77 to 159 s each on one H200."]}